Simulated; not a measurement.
{"formula": "Y4Ga2C", "space_group": "I4/mmm", "property": "orbital make-up of the electronic states", "method": {"name": "r²SCAN, with Löwdin's projections of the states", "program": "our DFT code", "known_error": "In our tests on 61 crystals, our DFT code and VASP agreed within 0.05 eV on a centre and 1 point on a share nine times in ten, but another choice of orbitals often changes a share by 10 to 60% of itself, and typically moves a centre by 0.1 eV, or by 0.3 for an early metal's d and 0.7 for a metal's p."}, "notes": ["Our DFT code projects the states on free atoms' orbitals, made orthogonal by Löwdin's method, and our own script averages over energy, so counts and shares are approximate.", "A shell's centre is the mean energy of the middle 80% of its filled states, over all its element's atoms, and its marks are the means around their 10% and 90% points. Its count includes its share of the bonds, so a formally empty shell has one too.", "Energies are from the Fermi level, and states are counted down to −17 eV. A shell may have gaps between its marks, so its centre is a mean and needn't be a level. Weight in a distant band can pull a mark far out, and the centre too.", "Densities of states are of both spins, and are converged to about 5%, except beside narrow peaks and in dips. Those at the Fermi level are averaged over about 0.1 eV, so beside a steep edge they take in its tail.", "The rest of the states lies in shells that aren't named, such as most elements' outer s, or in no orbital, as between the atoms. Most metals' empty p shells aren't projected on, so their neighbours' counts and shares take in part of that weight.", "The d shell of Y is wide enough to take in part of the neighbours' states, so its weight in the filled states and at the Fermi level can be too high."], "caution": "The crystal's structure or ground state is in some doubt; see the notes after the results.", "structure": {"cell": {"a": 4.885, "c": 14.126}, "sites": [["Y", "4c", 0, 0.5, 0], ["Y", "4e", 0, 0, 0.1728], ["Ga", "4e", 0, 0, 0.377], ["C", "2a", 0, 0, 0]], "relaxed_in": "r²SCAN", "starting_structure": "a calculated one from the Alexandria database"}, "values": {"filled_shells": {"Y 4d": {"electrons_per_atom": 1.9, "centre_eV": null, "lower_mark_eV": null, "upper_mark_eV": -0.8}, "Ga 4s": {"electrons_per_atom": 1.2, "centre_eV": -6.31, "lower_mark_eV": -7.0, "upper_mark_eV": -4.9}, "Ga 4p": {"electrons_per_atom": 2.5, "centre_eV": -1.6, "lower_mark_eV": -3.2, "upper_mark_eV": -0.9}, "C 2p": {"electrons_per_atom": 3.3, "centre_eV": -2.28, "lower_mark_eV": -3.4, "upper_mark_eV": -1.2}}, "states_at_the_fermi_level_per_eV_per_atom": 0.082, "mean_states_per_eV_per_atom_in_ranges_from_the_fermi_level": {"−1.5 to 0 eV": 0.68, "−0.3 to 0 eV": 0.063, "0 to 0.3 eV": 0.48, "0 to 1.5 eV": 0.61}, "shares_at_the_fermi_level_percent": {"Y 4d": 62, "Ga 4p": 29, "C 2p": 2, "the rest": 7}, "states_at_the_fermi_level_per_eV_per_atom_of_its_element": {"Y 4d": 0.089, "Ga 4s": 0.001, "Ga 4p": 0.084, "C 2p": 0.009}}, "ground_state": {"method": "r²SCAN", "program": "our DFT code", "energy_above_hull_meV_per_atom": 102, "magnetic_order": "none"}, "notes_on_the_results": {"notes": ["Part of Y 4d lies far down, among the s bands, which pull its lower mark down to −6.8 eV, and can pull its centre too, which comes out at −2.22 eV, so neither is given as a value.", "Within 1.5 eV of the Fermi level the density of states, per eV and atom and averaged over about 0.1 eV, is highest (1.63) at the lower end of that range. Within 1.5 eV of the Fermi level it is lowest (0.054) at −0.10 eV.", "The remaining notes are on the crystal's structure and ground state.", "The ground state's bands, in r²SCAN, touch or overlap only slightly, and that functional can close a real gap."]}, "run_times": {"this_property": ["Our DFT code, r²SCAN single point with density of states (7 atoms, 8×8×8 k-mesh, 14×14×14 k-mesh for the density of states): 21 s on 16 vCPUs (Intel Xeon)."]}}